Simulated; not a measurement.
{"formula": "Cs2LiMoBr6", "space_group": "Fm-3m", "property": "magnetocrystalline anisotropy and orbital moments", "method": {"name": "r²SCAN with spin–orbit coupling, in the projected form, by second variation", "program": "dft", "known_error": "On insulators with first-row d³ or high-spin d⁵ ions in our tests, it missed the measured anisotropy by up to 0.35 meV per magnetic atom. On eight of those in the DFT code, second variation missed by up to 0.13 meV, which was half of that crystal's measured value, and gave the wrong sign for one with a tiny anisotropy. r²SCAN has no unique form for spins that can tilt. On 60 random magnets with small cells, in the DFT code but with older PAW data and coarser k-meshes, the spin–orbit part in its multicollinear form, which we trust less, differed from the projected form's by a median of 21%, and had the other sign for 6. In the projected form, second variation came within 10% of self-consistent runs for 56 of the 58 of those that had both."}, "notes": ["Spin–orbit coupling is added to the collinear state by second variation. In r²SCAN the spin moments within atomic spheres are Mo ±2.22 μB. This calculation leaves out the U, so its moments and gap differ from the ground state's. Without spin–orbit coupling, and on a rough k-mesh, the gap is about 2.3 eV.", "With 4d and 5d ions we have set three insulators against measurements, whose sizes are uncertain by a factor of two or three. For SrRu₂O₆ and NaOsO₃ r²SCAN gave the measured easy axis, but a smaller size, by up to about five times, or fifteen with canting left out. For (NH₄)₂ReF₆, with rubidium standing in for its ammonium, it gave about twice the size that a powder's susceptibility suggests, and the other sign.", "The anisotropy is for 0 K, and includes the dipolar energy. We haven't tested the orbital moments against measurements.", "The remaining notes are on the crystal's structure and ground state.", "r²SCAN+U+rVV10 can choose the wrong magnetic order, or give one to a crystal that really has none."], "caution": "Some of these results are doubtful; see the notes after them.", "structure": {"cell": {"a": 10.716}, "sites": [["Cs", "8c", 0.25, 0.25, 0.25], ["Li", "4a", 0, 0, 0], ["Mo", "4b", 0.5, 0.5, 0.5], ["Br", "24e", 0.2551, 0, 0]], "relaxed_in": "r²SCAN+U+rVV10 (U = 2.7 eV on Mo)", "starting_structure": "a calculated one from the Alexandria database"}, "values": {"anisotropy_constant_MJ_per_m3": -0.0025, "anisotropy_energy_meV_per_magnetic_atom": -0.0048, "easy_plane_at_right_angles_to": "c", "direction_is_clear_of_the_known_error": false, "orbital_moments_μB": {"spins along c": {"Mo": -0.02}, "spins along a": {"Mo": -0.019}}}, "ground_state": {"method": "r²SCAN+U+rVV10", "program": "dft", "energy_above_hull_meV_per_atom": 1, "magnetic_order": "antiferromagnetic"}, "notes_on_the_results": {"notes": ["In the calculated order, spins are opposed in 2/3 of the Mo–Mo pairs at 7.58 Å and in none at 10.72 Å. The real crystal's pattern can be another.", "The spins come out lying in the plane at right angles to c. Along c they cost 0.0048 meV per magnetic atom more, so K = −0.0025 MJ/m³, to within about 0.0013 from the k-points and their smearing. K is too near its error, so which direction is easier isn't settled. The order has less symmetry than the crystal, and this is for the domain whose spins are reversed by the shortest step along [011] and kept by that along [110].", "In meV per magnetic atom, the energy along a less that along c is made of +0.0003 from spin–orbit coupling in second variation and −0.0051 from the dipolar fields between the atoms (without a sample's shape). Half the change in each element's spin–orbit energy is Cs +0.0015, Li +0.0000, Mo +0.0102, Br −0.0118. That splits what two elements cause together equally between them, and would add up to the first part if second order were exact.", "Orbital moments are means over a site's atoms, projected on orthogonalised (Löwdin) atomic orbitals, in second variation, and positive where parallel to the atom's spin.", "The elements' parts nearly cancel, so second variation may be far off a self-consistent result.", "The dipolar part is summed over the spin density of the run without spin–orbit coupling. It leaves out each atom's field on itself, taking an atom to be all the points that lie nearest to it. With touching spheres as the atoms, it would be −0.0052 meV per magnetic atom, in place of −0.0051.", "In its projected form, r²SCAN sees the spin density only along the direction that is being tested, so a tilt of the spins away from that direction has no exchange field.", "By the DFT code's own check, second variation's spin–orbit part may be off even in sign, through terms of higher order in the coupling or too coarse a k-mesh.", "The finest k-mesh has 216 points, with a smearing of 0.05 eV. The directions are compared by their free energies at that smearing. The PAW data and the cutoff, of 495 eV, are the defaults of the DFT code.", "The remaining notes are on the crystal's structure and ground state.", "The gap in r²SCAN+U+rVV10 may be too narrow, but a U on Mo or W can also open a gap in a crystal that is really a metal."]}, "run_times": {"this_property": ["r²SCAN single point (20 atoms, 3×3×3 k-mesh, spin-polarised): 8 s on 8 vCPUs (Intel Xeon).", "NumPy and SciPy, dipolar sum over the spin density: 9 s on 8 vCPUs (Intel Xeon).", "r²SCAN single point with force-theorem magnetic anisotropy, continued from the converged state (20 atoms, 3×3×3 k-mesh, 6×6×6 k-mesh for the non-self-consistent bands, spin-polarised): 78 s on 8 vCPUs (Intel Xeon).", "Together these used 13 vCPU-minutes."]}}